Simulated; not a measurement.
{"formula": "SmCoGe", "space_group": "Pnma", "property": "Bader charges", "method": {"name": "r²SCAN, with Bader's analysis of the density", "program": "our DFT code", "known_error": "In our tests on ten compounds of lanthanides with 4f in the core, our DFT code's charge on the lanthanide was 0.03 to 0.08 e higher than VASP's, and no other element's differed by more."}, "notes": ["A Bader charge is not an oxidation state: in a salt it's usually smaller, and in an alloy it also counts how the atoms share the space.", "Our own script averages the atoms' charges, and gives any maximum of the density on a bond between two like atoms of a non-metal or metalloid to those atoms.", "Electrons between the atoms, as in an electride, count as an atom's unless the density has a maximum there.", "The remaining notes are on the crystal's structure and ground state.", "A real form can lie above another if it is made at high pressure or temperature. DFT can also misrank two forms, as r²SCAN puts rutile above anatase, and hcp Co above bcc.", "Sm is calculated as trivalent, with its 4f electrons held in the core, so their moment and levels are left out. Its PAW file is pslibrary's, regenerated with an added f projector that was set by agreement with VASP.", "r²SCAN puts the magnetic metals Cr, Fe and Co too low in energy beside many of their compounds, so one that has been made can seem unstable, most of all where that element is among its competing phases.", "A non-collinear magnetic order, of which none was calculated, may be lower.", "r²SCAN can give a metal moments that are too large, or that the real one lacks, and can choose the wrong order."], "caution": "The crystal's structure or ground state is in some doubt; see the notes after the results.", "values": {"mean_charges_e": {"Sm": 1.38, "Co": -0.41, "Ge": -0.97}, "mean_basin_volumes_Å3": {"Sm": 18.5, "Co": 15.6, "Ge": 21.5}}, "structure": {"cell": {"a": 7.238, "b": 4.389, "c": 6.997}, "sites": [["Sm", "4c", 0.026, 0.25, 0.1948], ["Co", "4c", 0.3491, 0.25, 0.929], ["Ge", "4c", 0.1955, 0.25, 0.6053]], "relaxed_in": "r²SCAN", "starting_structure": "a calculated one from the Materials Project"}, "ground_state": {"method": "r²SCAN", "program": "our DFT code", "energy_above_hull_meV_per_atom": 59, "magnetic_order_without_4f_moments": "antiferromagnetic"}, "notes_on_the_results": {"notes": ["The remaining notes are on the crystal's structure and ground state.", "Another structure of this formula, one built by analogy with a form of CeCoGe, in space group P4/nmm, lies 47 meV per atom below the crystal."]}, "run_times": {"this_property": ["Our DFT code, r²SCAN single point with Bader charges (12 atoms, 384 k-points, spin-polarised): 86 s on 16 vCPUs (AMD EPYC)."]}}